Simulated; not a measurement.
{"formula": "Co4Ir3", "space_group": "Immm", "property": "orbital make-up of the electronic states", "method": {"name": "r²SCAN, with Löwdin's projections of the states", "program": "our DFT code", "known_error": "In our tests on 61 crystals, our DFT code and VASP agreed within 0.05 eV on a centre and 1 point on a share nine times in ten, but another choice of orbitals often changes a share by 10 to 60% of itself, and typically moves a centre by 0.1 eV, or by 0.3 for an early metal's d and 0.7 for a metal's p."}, "notes": ["Our DFT code projects the states on free atoms' orbitals, made orthogonal by Löwdin's method, and our own script averages over energy, so counts and shares are approximate.", "A shell's centre is the mean energy of the middle 80% of its filled states, over all its element's atoms, and its marks are the means around their 10% and 90% points. Its count includes its share of the bonds, so a formally empty shell has one too.", "Energies are from the Fermi level, and states are counted down to −12 eV. A shell may have gaps between its marks, so its centre is a mean and needn't be a level. Weight in a distant band can pull a mark far out, and the centre too.", "Densities of states are of both spins, and are converged to about 5%, except beside narrow peaks and in dips. Those at the Fermi level are averaged over about 0.1 eV, so beside a steep edge they take in its tail.", "The rest of the states lies in shells that aren't named, such as most elements' outer s, or in no orbital, as between the atoms. Most metals' empty p shells aren't projected on, so their neighbours' counts and shares take in part of that weight.", "These states are calculated without spin–orbit coupling, which would split Ir 5d.", "The remaining notes are on the crystal's structure and ground state.", "r²SCAN puts the magnetic metals Cr, Fe and Co too low in energy beside many of their compounds, so one that has been made can seem unstable, most of all where that element is among its competing phases.", "r²SCAN can give a metal moments that are too large, or that the real one lacks, and can choose the wrong order."], "structure": {"cell": {"a": 2.655, "b": 3.606, "c": 18.316}, "sites": [["Co", "4i", 0, 0, 0.2854], ["Co", "4i", 0, 0, 0.4276], ["Ir", "2a", 0, 0, 0], ["Ir", "4i", 0, 0, 0.1454]], "relaxed_in": "r²SCAN", "starting_structure": "a calculated one from the Alexandria database"}, "values": {"filled_shells": {"Co 3d": {"electrons_per_atom": 7.7, "centre_eV": -2.92, "lower_mark_eV": -5.3, "upper_mark_eV": -0.7}, "Ir 5d": {"electrons_per_atom": 8.0, "centre_eV": -3.58, "lower_mark_eV": -6.1, "upper_mark_eV": -0.8}}, "states_at_the_fermi_level_per_eV_per_atom": 1.12, "mean_states_per_eV_per_atom_in_ranges_from_the_fermi_level": {"−1.5 to 0 eV": 1.21, "−0.3 to 0 eV": 0.97, "0 to 0.3 eV": 1.16, "0 to 1.5 eV": 1.13}, "shares_at_the_fermi_level_percent": {"Co 3d": 61, "Ir 5d": 32, "the rest": 7}, "states_at_the_fermi_level_per_eV_per_atom_of_its_element": {"Co 3d": 1.2, "Ir 5d": 0.83}}, "ground_state": {"method": "r²SCAN", "program": "our DFT code", "energy_above_hull_meV_per_atom": 78, "magnetic_order": "antiferromagnetic"}, "notes_on_the_results": {"notes": ["Within 1.5 eV of the Fermi level the density of states, per eV and atom and averaged over about 0.1 eV, is highest (1.52) at −1.10 eV. Within 1.5 eV of the Fermi level it is lowest (0.65) at the upper end of that range."]}, "run_times": {"this_property": ["Our DFT code, r²SCAN single point with density of states (14 atoms, 390 k-points, 1,800-point k-mesh for the density of states, spin-polarised): 2.3 min on 16 vCPUs (AMD EPYC)."]}}